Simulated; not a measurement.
{"formula": "LaYFe4", "space_group": "F-43m", "property": "magnetocrystalline anisotropy and orbital moments", "method": {"name": "r²SCAN with spin–orbit coupling, by second variation with a local stand-in for r²SCAN's exchange–correlation kernel in the spins' response", "program": "dft", "known_error": "We haven't tested its orbital moments against measurements."}, "notes": ["Orbital moments are means over a site's atoms, within atomic spheres, in second variation, and positive where parallel to the atom's spin.", "The finest k-mesh has 343 points, with 68 empty bands and a smearing of 0.1 eV.", "The remaining notes are on the crystal's structure and ground state.", "r²SCAN puts the magnetic metals Cr, Fe and Co too low in energy beside many of their compounds, so one that has been made can seem unstable, most of all where that element is among its competing phases.", "r²SCAN can give a metal moments that are too large, or that the real one lacks, and can choose the wrong order."], "structure": {"cell": {"a": 7.443}, "sites": [["La", "4a", 0, 0, 0], ["Y", "4c", 0.25, 0.25, 0.25], ["Fe", "16e", 0.6251, 0.6251, 0.6251]], "relaxed_in": "r²SCAN", "starting_structure": "a calculated one from the Alexandria database"}, "values": {"anisotropy_constant_MJ_per_m3": null, "spin_magnetisation_T": 0.91, "orbital_moments_μB": {"spins along a": {"La": -0.016, "Y": -0.004, "Fe": 0.029}}}, "ground_state": {"method": "r²SCAN", "program": "dft", "energy_above_hull_meV_per_atom": 150, "magnetic_order": "ferrimagnetic"}, "notes_on_the_results": {"notes": ["Spin–orbit coupling is added to the collinear state by second variation. In r²SCAN the spin moments within atomic spheres are La −0.45, Y −0.52, Fe 2.63 μB.", "The crystal and its order are cubic, so to second order in the coupling no direction is favoured. The fourth-order constant that is left isn't calculated. In a metal it is usually some hundredths of a MJ/m³, but can be much more where an atom has a large orbital moment."]}, "run_times": {"this_property": ["r²SCAN single point with force-theorem magnetic anisotropy (6 atoms, 7×7×7 k-mesh, spin-polarised): 70 s on 4 vCPUs (Intel Xeon)."]}}